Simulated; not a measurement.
{"material": "MgAu on diamond(110)", "family": "contacts to diamond", "design": {"semiconductor": "diamond", "face": "(110)", "contact": "MgAu", "termination": null}, "name": "MgAu on diamond(110)", "semiconductor": "diamond", "semiconductor_face": "(110)", "contact": "MgAu", "contact_structure": "relaxed from COD 1510230", "contact_space_group": "Pm-3m", "spin": "none, so any magnetic order is left out", "terminating_element": null, "segregated_element": null, "method": "Periodic cells of alternating semiconductor and contact, each with two interfaces and its own orientation of the contact, which takes the strain. The learned potential PET-MAD chose each cell's endings and arrangement. Our DFT code then relaxed all but the semiconductor's middle in r²SCAN (PAW, 480 eV). A barrier joins r²SCAN's Fermi level to the bulk's HSE06 band edges through the electrostatic potential in that middle, with spin–orbit coupling in the valence edge. It and the interface energy are means of the cell's two interfaces. The interface energy is against the bulk semiconductor and the strained contact, whose strain energy is the learned potential's, at the chemical potentials given, which are in the middle of any range that is left free, and against the pure element for any added atoms. That with no reservoir has each cell at the potentials that favour it least, of those that the two crystals allow. A relaxation has settled once its forces are under 0.12 eV/Å and the next step promises under 0.03 eV, or once they are under 0.35 eV/Å and two steps have gained under 0.03 eV.", "check_against_measurements": {"summary": "This method failed its comparison with measurements on such contacts. Against published hole barriers of 38 contacts on bare or terminated diamond, it was 0.62 eV off (root mean square), and 0.31 eV too high on average. The difference between two contacts or terminations was 0.66 eV off, which ties with the 0.67 eV of predicting none. Compounds and interface energies are unchecked. That comparison came before terminated faces were made to keep their order, and a rerun of most of those cases was no better. The calculated gap is 5.30 eV, against a measured 5.47 (as quoted by Baumann and Nemanich, Journal of Applied Physics 83, 2072, 1998). So these values are this method's, and aren't known to be a real contact's.", "properties": {}}, "notes": ["with one cell, the barrier is that of the arrangement found, and another search could give a different one", "every interface is clean and at 0 K; the search lets the outer 3 to 4 Å of each crystal mix, which for a reactive metal can take up most or all of the contact, as that may be only 11 Å thick", "the search is short and can miss the lowest arrangement, and the barriers have no image lowering or band bending", "the k-mesh is shifted to leave out the zone's centre, so states at a band's very edge aren't sampled; a negative barrier means that the Fermi level lies in the band, and its size is rough", "VASP supplied the band edges' small steps from the k-mesh to the true extrema, and the spin–orbit shift"], "electron_barrier_eV": 4.03, "hole_barrier_eV": 1.27, "hse06_band_gap_eV": 5.3, "interface_energy_J_per_m2": 4.48, "interface_energy_with_no_reservoir_J_per_m2": 4.94, "values_are": "means over the cells", "cells_without_a_result": 0, "barrier_standard_error_eV": 0.14, "barrier_standard_error_is": "from the 0.14 eV by which such a contact's cells usually scatter", "chemical_potentials_against_the_elements_eV": {"C": 0.0, "Mg": -0.61, "Au": -0.61}, "cells": [{"contact_face": "(100)", "contact_strains_percent": [3.2, -2.6], "area_angstrom2": 53.8, "formula": "C144Au20Mg25", "electron_barrier_eV": 4.03, "hole_barrier_eV": 1.27, "interface_energy_J_per_m2": 4.48, "k_mesh": [4, 4, 1], "largest_force_eV_per_angstrom": 0.347, "relaxation_settled": true, "thickest_mixed_layer_angstrom": 0.0, "contact_atoms": 45, "contact_atoms_over_3.6_angstrom_from_the_semiconductors": 35, "structure_from_the_learned_potential": {"lattice_angstrom": [[0.0, 7.121, 0.0], [-7.553, 0.0, 0.0], [-1.804, 0.336, 30.704]], "species": ["Mg", "Mg", "Mg", "Mg", "Mg", "Au", "Au", "Au", "Au", "Au", "Mg", "Mg", "Mg", "Mg", "Mg", "C", "C", "C", "C", "C", "C", "C", "C", "C", "C", "C", "C", "C", "C", "C", "C", "C", "C", "C", "C", "C", "C", "C", "C", "C", "C", "C", "C", "C", "C", "C", "C", "C", "C", "C", "C", "C", "C", "C", "C", "C", "C", "C", "C", "C", "C", "C", "C", "C", "C", "C", "C", "C", "C", "C", "C", "C", "C", "C", "C", "C", "C", "C", "C", "C", "C", "C", "C", "C", "C", "C", "C", "C", "C", "C", "C", "C", "C", "C", "C", "C", "C", "C", "C", "C", "C", "C", "C", "C", "C", "C", "C", "C", "C", "C", "C", "C", "C", "C", "C", "C", "C", "C", "C", "C", "C", "C", "C", "C", "C", "C", "C", "C", "C", "C", "C", "C", "C", "C", "C", "C", "C", "C", "C", "C", "C", "C", "C", "C", "C", "C", "C", "C", "C", "C", "C", "C", "C", "C", "C", "C", "C", "C", "C", "Mg", "Mg", "Mg", "Mg", "Mg", "Au", "Au", "Au", "Au", "Au", "Mg", "Mg", "Mg", "Mg", "Mg", "Au", "Au", "Au", "Au", "Au", "Mg", "Mg", "Mg", "Mg", "Mg", "Au", "Au", "Au", "Au", "Au"], "cartesian_positions_angstrom": [[-0.83, 6.924, -12.099], [-5.338, 1.107, -12.107], [-6.854, 4.007, -12.092], [-2.307, 2.64, -12.054], [-3.86, 5.396, -12.053], [-7.494, 1.875, -10.472], [-6.207, 6.131, -10.473], [-3.096, 0.467, -10.451], [-1.45, 4.868, -10.406], [-4.706, 3.158, -10.395], [-3.857, 5.361, -8.985], [-2.27, 2.684, -8.978], [-6.864, 3.991, -8.644], [-0.986, 0.031, -8.611], [-5.222, 0.878, -8.605], [-1.269, 1.83, -6.935], [-0.009, 2.625, -6.922], [-5.038, 6.176, -6.925], [-6.291, 5.373, -6.914], [-6.296, 1.859, -6.896], [-0.006, 6.142, -6.889], [-3.789, 1.868, -6.858], [-2.529, 2.608, -6.853], [-2.512, 6.134, -6.86], [-3.776, 5.404, -6.851], [-5.04, 2.568, -6.775], [-1.264, 5.434, -6.773], [-2.52, 0.025, -5.69], [-1.27, 0.874, -5.682], [-6.299, 0.871, -5.678], [-5.047, 0.02, -5.68], [-3.783, 0.848, -5.683], [-0.008, 3.568, -5.68], [-1.262, 4.405, -5.678], [-2.52, 3.582, -5.678], [-3.776, 4.428, -5.68], [-6.3, 4.431, -5.675], [-5.041, 3.603, -5.676], [-0.005, 0.031, -5.674], [-2.522, 6.229, -4.405], [-1.259, 1.784, -4.408], [-6.293, 1.781, -4.404], [-7.55, 2.665, -4.404], [-5.038, 6.228, -4.407], [-6.301, 5.342, -4.407], [-2.52, 2.673, -4.406], [-3.777, 1.78, -4.403], [-3.777, 5.336, -4.401], [-0.005, 6.23, -4.4], [-1.264, 5.345, -4.404], [-5.035, 2.665, -4.396], [0.0, 0.0, -3.147], [-1.259, 4.451, -3.147], [0.0, 3.561, -3.147], [-1.259, 0.89, -3.147], [-5.036, 0.0, -3.147], [-6.294, 4.451, -3.147], [-5.036, 3.561, -3.147], [-6.294, 0.89, -3.147], [-2.518, 0.0, -3.147], [-3.777, 4.451, -3.147], [-2.518, 3.561, -3.147], [-3.777, 0.89, -3.147], [-6.294, 1.78, -1.888], [0.0, 6.231, -1.888], [-6.294, 5.341, -1.888], [0.0, 2.67, -1.888], [-3.777, 1.78, -1.888], [-5.036, 6.231, -1.888], [-3.777, 5.341, -1.888], [-5.036, 2.67, -1.888], [-1.259, 1.78, -1.888], [-2.518, 6.231, -1.888], [-1.259, 5.341, -1.888], [-2.518, 2.67, -1.888], [-5.036, 3.561, -0.629], [-6.294, 0.89, -0.629], [-5.036, 0.0, -0.629], [-6.294, 4.451, -0.629], [-2.518, 3.561, -0.629], [-3.777, 0.89, -0.629], [-2.518, 0.0, -0.629], [-3.777, 4.451, -0.629], [0.0, 3.561, -0.629], [-1.259, 0.89, -0.629], [0.0, 0.0, -0.629], [-1.259, 4.451, -0.629], [-3.777, 5.341, 0.629], [-5.036, 2.67, 0.629], [-3.777, 1.78, 0.629], [-5.036, 6.231, 0.629], [-1.259, 5.341, 0.629], [-2.518, 2.67, 0.629], [-1.259, 1.78, 0.629], [-2.518, 6.231, 0.629], [-6.294, 5.341, 0.629], [-7.553, 2.67, 0.629], [-6.294, 1.78, 0.629], [-7.553, 6.231, 0.629], [-2.518, 0.0, 1.888], [-3.777, 4.451, 1.888], [-2.518, 3.561, 1.888], [-3.777, 0.89, 1.888], [0.0, 0.0, 1.888], [-1.259, 4.451, 1.888], [0.0, 3.561, 1.888], [-1.259, 0.89, 1.888], [-5.036, 0.0, 1.888], [-6.294, 4.451, 1.888], [-5.036, 3.561, 1.888], [-6.294, 0.89, 1.888], [-1.259, 1.78, 3.147], [-2.518, 6.231, 3.147], [-1.259, 5.341, 3.147], [-2.518, 2.67, 3.147], [-6.294, 1.78, 3.147], [-7.553, 6.231, 3.147], [-6.294, 5.341, 3.147], [-7.553, 2.67, 3.147], [-3.777, 1.78, 3.147], [-5.036, 6.231, 3.147], [-3.777, 5.341, 3.147], [-5.036, 2.67, 3.147], [-3.777, 4.45, 4.4], [-7.555, 0.006, 4.4], [-1.266, 4.452, 4.398], [-6.292, 0.894, 4.411], [-1.262, 0.896, 4.409], [-5.042, 3.561, 4.409], [-2.517, -0.001, 4.403], [-6.299, 4.45, 4.404], [-5.038, -0.0, 4.405], [-2.519, 3.555, 4.406], [-3.781, 0.891, 4.406], [-0.004, 3.565, 4.412], [-2.521, 6.21, 5.678], [-1.262, 5.359, 5.676], [-7.55, 6.182, 5.676], [-6.294, 5.351, 5.678], [-6.289, 1.805, 5.684], [-5.036, 2.647, 5.685], [-5.036, 6.218, 5.681], [-3.782, 5.383, 5.682], [-7.546, 2.657, 5.688], [-1.251, 1.814, 5.702], [-3.778, 1.799, 5.679], [-2.517, 2.636, 5.692], [0.003, 0.088, 6.775], [-3.78, 4.351, 6.777], [-2.511, 0.061, 6.854], [-1.266, 4.384, 6.85], [-1.245, 0.79, 6.866], [-2.528, 3.655, 6.869], [-6.296, 0.802, 6.895], [-5.04, 3.645, 6.901], [-5.029, 0.035, 6.923], [-6.299, 4.42, 6.925], [-3.774, 0.836, 6.928], [-0.0, 3.619, 6.941], [-7.314, 1.813, 8.602], [-3.991, 2.632, 8.595], [-5.651, 5.782, 8.645], [-1.066, 4.441, 8.982], [-2.66, -0.012, 8.981], [-3.495, 4.919, 10.399], [-0.242, 6.634, 10.404], [-1.875, 2.217, 10.447], [-4.998, 0.789, 10.477], [-6.289, 3.65, 10.486], [-2.646, 0.034, 12.054], [-1.095, 4.397, 12.055], [-5.643, 5.783, 12.094], [-4.12, 2.872, 12.109], [-7.17, 1.566, 12.107], [-4.898, 0.78, 13.76], [-3.387, 5.053, 13.72], [-1.871, 2.213, 13.691], [-0.352, 6.499, 13.713], [-6.376, 3.658, 13.754], [-5.64, 5.779, 15.385], [-4.128, 2.927, 15.374], [-2.627, 0.081, 15.334], [-1.114, 4.349, 15.322], [-7.155, 1.504, 15.353], [-4.881, 0.794, 17.018], [-3.363, 5.078, 16.993], [-1.858, 2.226, 16.949], [-0.377, 6.469, 16.948], [-6.399, 3.629, 16.986]]}, "structure_relaxed_in_r2scan": {"lattice_angstrom": [[0.0, 7.121, 0.0], [-7.553, 0.0, 0.0], [-1.808, 0.338, 30.425]], "species": ["Mg", "Mg", "Mg", "Mg", "Mg", "Au", "Au", "Au", "Au", "Au", "Mg", "Mg", "Mg", "Mg", "Mg", "C", "C", "C", "C", "C", "C", "C", "C", "C", "C", "C", "C", "C", "C", "C", "C", "C", "C", "C", "C", "C", "C", "C", "C", "C", "C", "C", "C", "C", "C", "C", "C", "C", "C", "C", "C", "C", "C", "C", "C", "C", "C", "C", "C", "C", "C", "C", "C", "C", "C", "C", "C", "C", "C", "C", "C", "C", "C", "C", "C", "C", "C", "C", "C", "C", "C", "C", "C", "C", "C", "C", "C", "C", "C", "C", "C", "C", "C", "C", "C", "C", "C", "C", "C", "C", "C", "C", "C", "C", "C", "C", "C", "C", "C", "C", "C", "C", "C", "C", "C", "C", "C", "C", "C", "C", "C", "C", "C", "C", "C", "C", "C", "C", "C", "C", "C", "C", "C", "C", "C", "C", "C", "C", "C", "C", "C", "C", "C", "C", "C", "C", "C", "C", "C", "C", "C", "C", "C", "C", "C", "C", "C", "C", "C", "Mg", "Mg", "Mg", "Mg", "Mg", "Au", "Au", "Au", "Au", "Au", "Mg", "Mg", "Mg", "Mg", "Mg", "Au", "Au", "Au", "Au", "Au", "Mg", "Mg", "Mg", "Mg", "Mg", "Au", "Au", "Au", "Au", "Au"], "cartesian_positions_angstrom": [[-0.839, 6.91, -12.026], [-5.342, 1.128, -12.038], [-6.863, 4.001, -12.017], [-2.306, 2.642, -12.001], [-3.851, 5.4, -12.001], [-7.506, 1.843, -10.428], [-6.197, 6.157, -10.449], [-3.106, 0.479, -10.485], [-1.432, 4.821, -10.365], [-4.722, 3.223, -10.358], [-3.816, 5.4, -8.956], [-2.315, 2.667, -8.951], [-6.863, 3.996, -8.604], [-1.053, 0.017, -8.549], [-5.195, 0.892, -8.552], [-1.262, 1.851, -6.903], [0.0, 2.649, -6.88], [-5.024, 6.162, -6.907], [-6.288, 5.368, -6.884], [-6.299, 1.86, -6.881], [0.011, 6.151, -6.89], [-3.789, 1.854, -6.862], [-2.53, 2.601, -6.827], [-2.502, 6.158, -6.872], [-3.762, 5.411, -6.815], [-5.044, 2.576, -6.764], [-1.245, 5.439, -6.751], [-2.518, 0.033, -5.689], [-1.259, 0.885, -5.692], [-6.297, 0.868, -5.686], [-5.042, 0.004, -5.689], [-3.788, 0.864, -5.686], [-0.002, 3.576, -5.667], [-1.263, 4.421, -5.666], [-2.52, 3.572, -5.677], [-3.77, 4.434, -5.674], [-6.293, 4.448, -5.667], [-5.037, 3.597, -5.672], [-0.004, 0.019, -5.689], [-2.513, 6.236, -4.413], [-1.256, 1.783, -4.41], [-6.295, 1.781, -4.409], [-7.552, 2.672, -4.407], [-5.036, 6.229, -4.408], [-6.293, 5.343, -4.404], [-2.515, 2.667, -4.405], [-3.772, 1.779, -4.406], [-3.774, 5.348, -4.404], [0.006, 6.236, -4.41], [-1.253, 5.353, -4.396], [-5.032, 2.662, -4.403], [0.0, 0.0, -3.147], [-1.259, 4.451, -3.147], [0.0, 3.561, -3.147], [-1.259, 0.89, -3.147], [-5.036, 0.0, -3.147], [-6.294, 4.451, -3.147], [-5.036, 3.561, -3.147], [-6.294, 0.89, -3.147], [-2.518, 0.0, -3.147], [-3.777, 4.451, -3.147], [-2.518, 3.561, -3.147], [-3.777, 0.89, -3.147], [-6.294, 1.78, -1.888], [0.0, 6.231, -1.888], [-6.294, 5.341, -1.888], [0.0, 2.67, -1.888], [-3.777, 1.78, -1.888], [-5.036, 6.231, -1.888], [-3.777, 5.341, -1.888], [-5.036, 2.67, -1.888], [-1.259, 1.78, -1.888], [-2.518, 6.231, -1.888], [-1.259, 5.341, -1.888], [-2.518, 2.67, -1.888], [-5.036, 3.561, -0.629], [-6.294, 0.89, -0.629], [-5.036, 0.0, -0.629], [-6.294, 4.451, -0.629], [-2.518, 3.561, -0.629], [-3.777, 0.89, -0.629], [-2.518, 0.0, -0.629], [-3.777, 4.451, -0.629], [0.0, 3.561, -0.629], [-1.259, 0.89, -0.629], [0.0, 0.0, -0.629], [-1.259, 4.451, -0.629], [-3.777, 5.341, 0.629], [-5.036, 2.67, 0.629], [-3.777, 1.78, 0.629], [-5.036, 6.231, 0.629], [-1.259, 5.341, 0.629], [-2.518, 2.67, 0.629], [-1.259, 1.78, 0.629], [-2.518, 6.231, 0.629], [-6.294, 5.341, 0.629], [-7.553, 2.67, 0.629], [-6.294, 1.78, 0.629], [-7.553, 6.231, 0.629], [-2.518, 0.0, 1.888], [-3.777, 4.451, 1.888], [-2.518, 3.561, 1.888], [-3.777, 0.89, 1.888], [0.0, 0.0, 1.888], [-1.259, 4.451, 1.888], [0.0, 3.561, 1.888], [-1.259, 0.89, 1.888], [-5.036, 0.0, 1.888], [-6.294, 4.451, 1.888], [-5.036, 3.561, 1.888], [-6.294, 0.89, 1.888], [-1.259, 1.78, 3.147], [-2.518, 6.231, 3.147], [-1.259, 5.341, 3.147], [-2.518, 2.67, 3.147], [-6.294, 1.78, 3.147], [-7.553, 6.231, 3.147], [-6.294, 5.341, 3.147], [-7.553, 2.67, 3.147], [-3.777, 1.78, 3.147], [-5.036, 6.231, 3.147], [-3.777, 5.341, 3.147], [-5.036, 2.67, 3.147], [-3.775, 4.441, 4.399], [-7.559, 0.007, 4.403], [-1.262, 4.445, 4.405], [-6.295, 0.885, 4.404], [-1.262, 0.894, 4.409], [-5.033, 3.557, 4.41], [-2.518, 0.002, 4.406], [-6.292, 4.444, 4.402], [-5.033, 0.001, 4.406], [-2.519, 3.555, 4.411], [-3.775, 0.89, 4.412], [-0.002, 3.563, 4.41], [-2.515, 6.213, 5.676], [-1.261, 5.356, 5.675], [-7.547, 6.192, 5.673], [-6.291, 5.341, 5.666], [-6.29, 1.796, 5.683], [-5.036, 2.652, 5.688], [-5.035, 6.221, 5.667], [-3.778, 5.372, 5.668], [-7.545, 2.661, 5.688], [-1.253, 1.813, 5.687], [-3.782, 1.787, 5.694], [-2.525, 2.641, 5.689], [0.005, 0.098, 6.755], [-3.787, 4.356, 6.759], [-2.509, 0.067, 6.823], [-1.273, 4.378, 6.817], [-1.25, 0.818, 6.86], [-2.532, 3.632, 6.874], [-6.291, 0.807, 6.881], [-5.042, 3.64, 6.89], [-5.037, 0.02, 6.882], [-6.298, 4.42, 6.883], [-3.774, 0.817, 6.902], [-0.008, 3.626, 6.908], [-7.358, 1.786, 8.552], [-3.948, 2.662, 8.55], [-5.644, 5.771, 8.604], [-1.133, 4.405, 8.954], [-2.629, 0.018, 8.955], [-3.525, 4.976, 10.363], [-0.23, 6.575, 10.358], [-1.873, 2.211, 10.487], [-5.001, 0.82, 10.432], [-6.31, 3.625, 10.448], [-2.652, 0.033, 12.002], [-1.107, 4.397, 12.002], [-5.649, 5.789, 12.02], [-4.126, 2.886, 12.031], [-7.178, 1.545, 12.036], [-4.916, 0.794, 13.648], [-3.414, 5.059, 13.602], [-1.888, 2.214, 13.606], [-0.339, 6.492, 13.616], [-6.37, 3.653, 13.634], [-5.643, 5.782, 15.246], [-4.132, 2.935, 15.236], [-2.636, 0.078, 15.191], [-1.125, 4.35, 15.182], [-7.162, 1.506, 15.214], [-4.882, 0.8, 16.821], [-3.352, 5.075, 16.827], [-1.854, 2.216, 16.781], [-0.4, 6.478, 16.792], [-6.428, 3.642, 16.812]]}}], "notes_on_the_results": {"notes": ["the search could add or remove atoms at the chemical potentials given, as if from a reservoir, and the interface energy includes what that gained; had the two crystals been their only source, with pure elements left over, the same cells would give 4.94 J/m², or less if those elements reacted in turn"]}, "run_times": ["structure search with the learned potential PET-MAD, 2 runs (94 to 189 atoms): 658 to 819 s each on 16 vCPUs (AMD EPYC, Intel Xeon).", "r²SCAN relaxation in our DFT code (189 atoms): 257 s on 16 vCPUs (Intel Xeon).", "r²SCAN single point in our DFT code (189 atoms): 478 s on 16 vCPUs (Intel Xeon)."]}